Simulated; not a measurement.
{"formula": "CaZrGe2O7", "space_group": "C2", "property": "dielectric response", "method": {"name": "r²SCAN perturbation theory, at 0 K", "program": "dft", "known_error": "In our tests against measurements, in r²SCAN, electronic permittivities under 5, in transition metals' compounds, were typically 10% off (4 crystals), and static ones under 20 were 4% off (85, mostly measured at room temperature)."}, "notes": ["The indices and the reflectance, at normal incidence, hold well below the gap and above the vibrations, and the polarisability is by Clausius and Mossotti's relation. A single permittivity is a mean over directions, and the single index and the reflectance follow from the mean electronic permittivity. The principal indices are listed lowest first, and the birefringence is their spread.", "Tensors have x along a and y in the plane of a and b, and a Born tensor is that of the atom at its site's listed position, with a row for each direction of the field. An element's sites are numbered in the structure's order.", "The listed frequencies are harmonic, at Γ and transverse, with each degenerate set given once. Stability away from Γ wasn't calculated.", "The static permittivity is for a cell that keeps its shape, so it leaves out any part from a piezoelectric strain.", "The remaining notes are on the crystal's structure and ground state.", "The gap in r²SCAN is typically 20 to 30% too narrow, by our tests."], "values": {"static_permittivity": 15.0, "electronic_permittivity": 3.42, "ionic_permittivity": 11.6, "refractive_index": 1.85, "principal_refractive_indices": [1.833, 1.849, 1.866], "birefringence": 0.033, "reflectance_below_the_gap": 0.089, "electronic_polarisability_Å3_per_formula_unit": 15.7, "static_permittivity_tensor": [[18.8, 0, -6.7], [0, 9.31, 0], [-6.7, 0, 17.0]], "electronic_permittivity_tensor": [[3.45, 0, 0.05], [0, 3.42, 0], [0.05, 0, 3.39]], "born_charges_e": [{"site": "Ca", "mean": 2.46, "tensor": [[2.61, 0, 0.22], [0, 2.59, 0], [0.18, 0, 2.18]]}, {"site": "Zr", "mean": 5.24, "tensor": [[5.42, 0, 0.12], [0, 5.22, 0], [0.21, 0, 5.07]]}, {"site": "Ge", "mean": 3.64, "tensor": [[3.73, -0.35, -0.04], [-0.33, 3.45, -0.4], [-0.05, -0.17, 3.74]]}, {"site": "O1", "mean": -1.96, "tensor": [[-3.1, 0, 0.46], [0, -1.32, 0], [0.52, 0, -1.45]]}, {"site": "O2", "mean": -2.16, "tensor": [[-1.71, -0.25, -0.7], [-0.21, -2.12, -0.42], [-0.65, -0.48, -2.65]]}, {"site": "O3", "mean": -2.19, "tensor": [[-1.78, 0.63, -0.34], [0.74, -2.77, 1.13], [-0.46, 1.03, -2.0]]}, {"site": "O4", "mean": -2.17, "tensor": [[-2.71, -0.34, 0.68], [-0.29, -1.81, 0.61], [0.7, 0.61, -1.98]]}], "infrared_active_frequencies_cm-1": [50, 116, 130, 162, 164, 187, 200, 209, 247, 262, 270, 302, 309, 316, 342, 346, 361, 382, 403, 412, 467, 491, 532, 728, 737, 747, 778, 784, 867, 896], "permittivity_that_each_adds": [4.38, 0.46, 0.0, 0.06, 0.01, 0.31, 0.59, 0.45, 1.41, 0.07, 1.01, 0.04, 0.21, 0.09, 0.33, 0.13, 0.11, 0.13, 0.06, 0.07, 0.33, 0.39, 0.0, 0.39, 0.29, 0.23, 0.0, 0.0, 0.01, 0.03], "other_optical_frequencies_cm-1": [], "highest_polar_longitudinal_frequency_cm-1": 924}, "structure": {"cell": {"a": 7.001, "b": 8.818, "c": 4.885, "beta": 101.56}, "sites": [["Ca", "2a", 0, 0, 0], ["Zr", "2a", 0, 0.6059, 0], ["Ge", "4c", 0.22, 0.283, 0.4196], ["O", "2b", 0, 0.2141, 0.5], ["O", "4c", 0.1106, 0.7922, 0.2686], ["O", "4c", 0.1903, 0.452, 0.2293], ["O", "4c", 0.2313, 0.6352, 0.7955]], "relaxed_in": "r²SCAN", "starting_structure": "a calculated one from the Open Quantum Materials Database"}, "ground_state": {"method": "r²SCAN", "program": "dft", "energy_above_hull_meV_per_atom": 5, "magnetic_order": "none"}, "notes_on_the_results": {"notes": ["Of the 11.6 that the ions add to the mean permittivity, 4.38 comes from the vibration at 50 cm⁻¹ (kinetic energy 70% Ca and 21% O), 1.41 from that at 247 cm⁻¹ (65% O and 25% Zr) and 1.01 from that at 270 cm⁻¹ (77% O and 20% Ge). The polar vibrations' mean frequency, weighted by what each adds and taken over inverse squares, is 79 cm⁻¹.", "The lowest optical vibration's kinetic energy is 70% Ca and 21% O, and the highest one's 97% O."]}, "run_times": {"this_property": ["r²SCAN DFPT Γ-point phonons, permittivity and Born charges with their ground state (11 atoms, 75 k-points, further k-points of its own for the field's response): 72 s on 4 vCPUs (Intel Xeon 6975P-C)."]}}